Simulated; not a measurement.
{"formula": "SrRhBi2", "space_group": "Cmcm", "property": "Bader charges", "method": {"name": "r²SCAN+rVV10, with Bader's analysis of the density", "program": "our DFT code", "known_error": "In our tests on over 100 crystals, our DFT code's and VASP's mean charges of an element differed by 0.01 e in the median, and by about 0.3 e at most, in perchlorates, where our DFT code's match a calculation with all the electrons."}, "notes": ["Sites are numbered by element in the order of the structure's list, and are given only where an element's atoms differ by 0.05 e or more.", "A Bader charge is not an oxidation state: in a salt it's usually smaller, and in an alloy it also counts how the atoms share the space.", "Our own script averages the atoms' charges, and gives any maximum of the density on a bond between two like atoms of a non-metal or metalloid to those atoms.", "Electrons between the atoms, as in an electride, count as an atom's unless the density has a maximum there.", "The values leave out spin–orbit coupling."], "structure": {"cell": {"a": 4.737, "b": 19.08, "c": 5.002}, "sites": [["Sr", "4c", 0, 0.1097, 0.25], ["Rh", "4c", 0, 0.3155, 0.25], ["Bi", "4c", 0, 0.4527, 0.25], ["Bi", "4c", 0, 0.7457, 0.25]], "relaxed_in": "r²SCAN+rVV10", "starting_structure": "a calculated one from the Alexandria database"}, "values": {"mean_charges_e": {"Sr": 1.42, "Rh": -0.81, "Bi": -0.3}, "charges_of_unlike_sites_e": {"Bi1": -0.62, "Bi2": 0.01}, "mean_basin_volumes_Å3": {"Sr": 21.3, "Rh": 23.9, "Bi": 33.9}}, "ground_state": {"method": "r²SCAN+rVV10", "program": "our DFT code", "energy_above_hull_meV_per_atom": 48, "magnetic_order": "none"}, "notes_on_the_results": {"notes": ["The remaining notes are on the crystal's structure and ground state.", "Another structure of this formula, one from Alexandria in space group Immm, lies 13 meV per atom below the crystal."]}, "run_times": {"this_property": ["Our DFT code, r²SCAN+rVV10 single point with Bader charges (8 atoms, 450 k-points): 25 s on 16 vCPUs (Intel Xeon)."]}}